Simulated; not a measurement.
{"material": "P6₃/mmc Ti₃Al(0001) on Fm-3m Pd(111)", "family": "joints between two conductors", "design": {"substrate": "Pd", "film": "Ti3Al", "fit": 1}, "method": "One abrupt interface between two stoichiometric slabs in vacuum, at 0 K, with the film strained to the substrate. Each crystal was relaxed beforehand in r²SCAN+rVV10 in VASP. The learned potential PET-MAD ranked its faces and endings, and with D3 chose the arrangement, and but for a ferromagnet set the film's thinning and inner displacements and each slab's far face, which DFT holds as they are. r²SCAN+rVV10 in our DFT code (PAW, 480 eV, dipole correction) relaxed up to 6 Å on each side of the interface, and the same atoms of each slab alone, for up to three pairs of endings. The values are those of the pair with the highest work of separation less what its two cuts cost in the potential.", "check_against_measurements": {"summary": "The works were compared with published values for 30 pairs. The 6 pairs of solid elements, whose values rest on estimated surface energies, were 0.27 J/m² off (root mean square), but the 24 of a metal on a carbide, nitride or boride, mostly measured as liquid drops and then raised by 28% (the median by which the solid metals' calculated surface energies exceed their liquids' measured surface tensions), were 1.3 J/m² too high on average, and their differences hardly beat predicting none (1.15 against 1.26 J/m²). The work functions of 41 faces, nearly all of elements, were 0.31 eV off, and 0.11 eV too low on average. Works between other compounds, and the distance, are unchecked. About a fifth of the library was added after this comparison: most of its magnets, ordered alloys and semimetals, every crystal of over 24 atoms, and those with Pr, Nd or a noble gas.", "properties": {"work of separation": {"bar": "missed, with an error in a change of 1.18 J/m², against a bar of 0.45 and 1.44 for predicting no change", "least_change_taken_as_resolved": "1.45 J/m²"}, "contact potential": {"bar": "missed, with an error in a change of 0.41 eV, against a bar of 0.30 and 0.82 for predicting no change", "least_change_taken_as_resolved": "0.45 eV"}}}, "warnings": ["Nothing tests whether the two crystals would react, or whether this interface could be grown. Other faces, endings or oxygen contents can give very different values."], "substrate": {"formula": "Pd", "space_group": "Fm-3m", "lattice_lengths_A": [3.897, 3.897, 3.897], "face": "(111)", "cells_in_the_ending": 1, "outer_planes_before_relaxing": "Pd, Pd at 2.3 Å", "bare_work_function_eV": 5.33}, "film": {"formula": "Ti3Al", "space_group": "P6_3/mmc", "lattice_lengths_A": [5.74, 5.74, 4.624], "face": "(0001)", "cells_in_the_ending": 1, "outer_planes_before_relaxing": "Ti₃Al, Ti₃Al at 2.3 Å", "bare_work_function_eV": 4.35}, "fit": "3 cells of Ti₃Al(0001) on 13 of Pd(111), with [1-100] along [3-41], in 85.5 Å² and 138 atoms; the film is strained by −0.1% and −0.1% in the plane and +0.1% along its normal", "values": {"work_of_separation_J_per_m2": 5.47, "shortest_distance_across_A": 2.32, "contact_potential_eV": -0.98}, "standard_errors": {}, "definitions": {"work_of_separation_J_per_m2": "The energy to part the interface into two relaxed slabs, with the film still strained.", "shortest_distance_across_A": "The shortest distance between an atom of the substrate and one of the film.", "contact_potential_eV": "The film's work function less the substrate's, on the bare faces that join."}, "search": ["the learned potential PET-MAD, with D3's dispersion, relaxed 32 placings, and has a work of separation of 5.44 J/m² for this one", "Ti₃Al ends, before relaxing and in one cell of its face, in Ti₃Al, Ti₃Al at 2.3 Å"], "other_endings": [], "bonding": "shortest distance across 2.32 Å (Ti–Pd, the film's atom first); contacts within 1.17 times their covalent radii and 0.7 Å of both atoms' shortest: Ti–Pd 26.9 per nm² at 2.32–3.13 Å, Al–Pd 9.4 per nm² at 2.36–2.96 Å", "structure": {"cell_A": [[-2.756, 9.546, 0.0], [-6.889, -7.16, 0.0], [0.0, 0.0, 35.84]], "symbols": "Pd Pd Pd Pd Pd Pd Pd Pd Pd Pd Pd Pd Pd Pd Pd Pd Pd Pd Pd Pd Pd Pd Pd Pd Pd Pd Pd Pd Pd Pd Pd Pd Pd Pd Pd Pd Pd Pd Pd Pd Pd Pd Pd Pd Pd Pd Pd Pd Pd Pd Pd Pd Pd Pd Pd Pd Pd Pd Pd Pd Pd Pd Pd Pd Pd Pd Pd Pd Pd Pd Pd Pd Pd Pd Pd Pd Pd Pd Ti Ti Ti Al Ti Ti Ti Al Ti Ti Ti Al Ti Ti Ti Al Ti Ti Ti Al Ti Ti Ti Al Ti Ti Ti Al Ti Ti Ti Al Ti Ti Ti Al Ti Ti Ti Al Ti Ti Ti Al Ti Ti Ti Al Ti Ti Ti Al Ti Ti Ti Al Ti Ti Ti Al", "substrate_atoms": 78, "positions_from_the_learned_potential_A": [[-4.13, -3.98, 6.6], [-5.51, -3.19, 8.85], [-6.89, -2.39, 11.08], [-4.12, -3.98, 13.33], [-5.48, -3.18, 15.59], [-5.5, -4.77, 17.92], [-5.51, -1.59, 6.6], [-6.89, -0.8, 8.85], [-8.27, 0.0, 11.08], [-5.5, -1.6, 13.31], [-6.86, -0.83, 15.56], [-6.9, -2.53, 17.86], [-6.89, 0.8, 6.6], [-8.27, 1.59, 8.85], [0.0, 0.0, 11.08], [-6.89, 0.79, 13.31], [-8.24, 1.57, 15.58], [-8.15, -0.14, 17.86], [-2.75, -1.59, 6.6], [-4.13, -0.8, 8.85], [-5.51, 0.0, 11.08], [-2.75, -1.58, 13.3], [-4.11, -0.79, 15.57], [-4.06, -2.34, 17.91], [-4.13, 0.8, 6.6], [-5.51, 1.59, 8.85], [-6.89, 2.39, 11.08], [-4.14, 0.8, 13.31], [-5.52, 1.56, 15.57], [-5.47, -0.08, 17.87], [-5.51, 3.18, 6.6], [-6.89, 3.97, 8.85], [-5.51, -4.77, 11.08], [-5.53, 3.17, 13.3], [-6.9, 3.98, 15.58], [-6.88, 2.37, 17.87], [-1.38, 0.8, 6.6], [-2.75, 1.59, 8.85], [-4.13, 2.39, 11.08], [-1.37, 0.82, 13.32], [-2.78, 1.6, 15.57], [-2.73, 0.04, 17.88], [-2.75, 3.18, 6.6], [-4.13, 3.97, 8.85], [-5.51, 4.77, 11.08], [-2.76, 3.18, 13.3], [-4.2, 3.96, 15.51], [-4.24, 2.4, 17.88], [-4.13, 5.57, 6.6], [-5.51, 6.36, 8.85], [-4.13, -2.39, 11.08], [-4.13, 5.57, 13.3], [-5.48, 6.41, 15.55], [-5.54, 4.89, 17.83], [-8.26, 3.18, 6.6], [-6.89, -5.57, 8.85], [-1.38, 2.39, 11.08], [-8.27, 3.18, 13.33], [-6.88, -5.55, 15.61], [-9.52, 2.42, 17.89], [-6.89, -3.98, 6.6], [-1.38, 3.97, 8.85], [-2.76, 4.77, 11.08], [-6.88, -3.98, 13.33], [-1.38, 3.96, 15.54], [-1.46, 2.36, 17.91], [-8.26, -1.59, 6.6], [-2.75, 6.36, 8.85], [-4.13, 7.16, 11.08], [-8.26, -1.6, 13.3], [-2.73, 6.38, 15.51], [-2.86, 4.76, 17.67], [-2.75, 7.95, 6.6], [-1.38, -0.8, 8.85], [-2.76, -0.0, 11.08], [-2.75, 7.97, 13.31], [-1.36, -0.74, 15.55], [-3.97, 7.28, 17.8], [-3.74, -0.76, 29.14], [-4.55, 6.91, 29.14], [-1.15, -0.01, 29.13], [-4.52, -3.52, 29.24], [-5.7, 5.63, 26.91], [-4.98, -1.96, 26.91], [-5.66, -4.7, 26.91], [-2.23, -1.14, 26.85], [-3.81, -0.76, 24.57], [-4.53, 6.85, 24.57], [-1.11, 0.04, 24.57], [-4.53, -3.52, 24.57], [-5.73, 5.6, 22.28], [-4.98, -1.98, 22.27], [-5.65, -4.69, 22.3], [-2.25, -1.16, 22.25], [-3.87, -0.79, 19.99], [-4.65, 6.7, 20.0], [-1.19, -0.01, 19.97], [-4.54, -3.59, 19.98], [-7.87, 3.21, 29.14], [-5.93, 1.35, 29.14], [-5.28, 3.96, 29.13], [-8.66, 0.46, 29.24], [-7.08, 0.06, 26.91], [-9.12, 2.02, 26.91], [-2.9, 6.43, 26.91], [-6.36, 2.84, 26.85], [-7.94, 3.22, 24.57], [-5.91, 1.28, 24.57], [-5.24, 4.01, 24.57], [-8.66, 0.45, 24.57], [-7.1, 0.1, 22.27], [-9.14, 2.03, 22.28], [-2.91, 6.44, 22.25], [-6.36, 2.83, 22.27], [-8.0, 3.24, 20.02], [-5.88, 1.32, 19.98], [-5.14, 3.92, 19.99], [-8.77, 0.53, 20.03], [-2.36, 4.8, 29.14], [-7.31, -4.22, 29.14], [-6.66, -1.6, 29.13], [-3.15, 2.05, 29.24], [-1.57, 1.65, 26.91], [-3.6, 3.61, 26.91], [-4.28, 0.86, 26.91], [-7.74, -2.73, 26.85], [-2.43, 4.81, 24.57], [-7.29, -4.29, 24.57], [-6.62, -1.56, 24.57], [-3.15, 2.04, 24.57], [-1.56, 1.65, 22.26], [-3.57, 3.6, 22.25], [-4.26, 0.87, 22.25], [-7.73, -2.71, 22.27], [-2.32, 4.86, 19.97], [-7.21, -4.27, 20.03], [-6.61, -1.4, 20.01], [-3.05, 2.02, 19.97]], "relaxed_positions_A": [[-4.13, -3.98, 6.6], [-5.51, -3.19, 8.85], [-6.89, -2.39, 11.08], [-4.13, -3.96, 13.34], [-5.49, -3.15, 15.6], [-5.54, -4.76, 17.96], [-5.51, -1.59, 6.6], [-6.89, -0.8, 8.85], [-8.27, 0.0, 11.08], [-5.51, -1.58, 13.32], [-6.88, -0.8, 15.57], [-6.93, -2.51, 17.86], [-6.89, 0.8, 6.6], [-8.27, 1.59, 8.85], [0.0, 0.0, 11.08], [-6.9, 0.8, 13.32], [-8.26, 1.59, 15.59], [-8.2, -0.12, 17.88], [-2.75, -1.59, 6.6], [-4.13, -0.8, 8.85], [-5.51, 0.0, 11.08], [-2.75, -1.56, 13.31], [-4.13, -0.76, 15.58], [-4.1, -2.32, 17.93], [-4.13, 0.8, 6.6], [-5.51, 1.59, 8.85], [-6.89, 2.39, 11.08], [-4.14, 0.81, 13.31], [-5.53, 1.59, 15.57], [-5.51, -0.05, 17.92], [-5.51, 3.18, 6.6], [-6.89, 3.97, 8.85], [-5.51, -4.77, 11.08], [-5.54, 3.19, 13.32], [-6.91, 4.0, 15.6], [-6.92, 2.38, 17.88], [-1.38, 0.8, 6.6], [-2.75, 1.59, 8.85], [-4.13, 2.39, 11.08], [-1.38, 0.83, 13.33], [-2.8, 1.64, 15.58], [-2.75, 0.06, 17.89], [-2.75, 3.18, 6.6], [-4.13, 3.97, 8.85], [-5.51, 4.77, 11.08], [-2.77, 3.2, 13.32], [-4.2, 4.0, 15.54], [-4.26, 2.42, 17.9], [-4.13, 5.57, 6.6], [-5.51, 6.36, 8.85], [-4.13, -2.39, 11.08], [-4.14, 5.59, 13.31], [-5.49, 6.44, 15.57], [-5.59, 4.9, 17.86], [-8.26, 3.18, 6.6], [-6.89, -5.57, 8.85], [-1.38, 2.39, 11.08], [-8.28, 3.2, 13.34], [-6.9, -5.53, 15.64], [-9.55, 2.4, 17.91], [-6.89, -3.98, 6.6], [-1.38, 3.97, 8.85], [-2.76, 4.77, 11.08], [-6.89, -3.96, 13.34], [-1.4, 3.99, 15.57], [-1.47, 2.36, 17.93], [-8.26, -1.59, 6.6], [-2.75, 6.36, 8.85], [-4.13, 7.16, 11.08], [-8.27, -1.58, 13.31], [-2.75, 6.39, 15.55], [-2.88, 4.75, 17.76], [-2.75, 7.95, 6.6], [-1.38, -0.8, 8.85], [-2.76, 0.0, 11.08], [-2.76, 7.98, 13.32], [-1.38, -0.73, 15.57], [-4.04, 7.26, 17.81], [-3.74, -0.74, 29.17], [-4.55, 6.94, 29.18], [-1.15, 0.01, 29.17], [-4.53, -3.5, 29.28], [-5.7, 5.65, 26.95], [-4.98, -1.93, 26.95], [-5.66, -4.68, 26.95], [-2.23, -1.11, 26.89], [-3.81, -0.73, 24.61], [-4.53, 6.87, 24.6], [-1.11, 0.06, 24.61], [-4.53, -3.5, 24.61], [-5.73, 5.64, 22.3], [-4.99, -1.95, 22.29], [-5.66, -4.67, 22.31], [-2.25, -1.12, 22.3], [-3.85, -0.77, 20.01], [-4.63, 6.79, 20.03], [-1.18, 0.03, 20.0], [-4.54, -3.56, 20.02], [-7.87, 3.24, 29.17], [-5.93, 1.37, 29.18], [-5.28, 3.99, 29.17], [-8.66, 0.48, 29.28], [-7.08, 0.09, 26.95], [-9.12, 2.05, 26.95], [-2.9, 6.46, 26.95], [-6.37, 2.86, 26.89], [-7.94, 3.25, 24.61], [-5.91, 1.31, 24.6], [-5.24, 4.04, 24.61], [-8.66, 0.48, 24.61], [-7.1, 0.11, 22.29], [-9.13, 2.06, 22.3], [-2.91, 6.47, 22.28], [-6.36, 2.86, 22.3], [-7.97, 3.27, 20.04], [-5.9, 1.33, 19.99], [-5.17, 3.97, 20.01], [-8.75, 0.55, 20.07], [-2.36, 4.83, 29.17], [-7.31, -4.2, 29.18], [-6.66, -1.58, 29.17], [-3.15, 2.07, 29.28], [-1.57, 1.68, 26.95], [-3.61, 3.64, 26.95], [-4.28, 0.89, 26.95], [-7.74, -2.7, 26.89], [-2.43, 4.84, 24.61], [-7.29, -4.26, 24.6], [-6.62, -1.53, 24.61], [-3.15, 2.07, 24.61], [-1.56, 1.67, 22.28], [-3.58, 3.63, 22.27], [-4.28, 0.89, 22.26], [-7.74, -2.69, 22.31], [-2.35, 4.91, 20.02], [-7.25, -4.23, 20.04], [-6.62, -1.43, 20.01], [-3.09, 2.05, 20.0]], "largest_force_eV_per_A": 0.013}, "run_times": ["structure search with the learned potential PET-MAD and D3 (138 atoms): 118 s on 16 vCPUs (AMD EPYC).", "r²SCAN+rVV10 relaxation of a slab in our DFT code, 3 runs (60 to 138 atoms): 103 to 390 s each on 16 vCPUs (AMD EPYC, Intel Xeon).", "r²SCAN+rVV10 single point of a slab in our DFT code, 3 runs (60 to 138 atoms): 74 to 465 s each on 16 vCPUs (AMD EPYC)."]}